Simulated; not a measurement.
{"formula": "C12H22CaO14", "space_group": "C2", "property": "Seebeck coefficient against doping and temperature", "of": {"carriers": "holes"}, "method": {"name": "Boltzmann equation at a constant relaxation time, on HSE06's bands with spin–orbit coupling, as our own script fitted them to its levels and r²SCAN's", "program": "The DFT code and BoltzTraP2 26.3.1", "known_error": "In our only tests with gaps over 1 eV in r²SCAN, on three oxides and TiCoSb, whose gaps reach 2.2 eV, it fell short of all 14 measured coefficients, typically by a third. Our checks add no k-points between the lines that a note describes, so a value can occasionally be off by several times what they show, above all where many bands cross near an edge, as in a supercell."}, "notes": ["Each mass is that of one parabolic band with as many holes and the same conductivity or Seebeck coefficient.", "While one sign of carrier conducts, the coefficient depends on how the relaxation time changes with energy, and not on its length. The second set of values has scattering in proportion to the density of states, which in doped crystals missed measurements by more, nearly always falling short, and sometimes had the wrong sign.", "Doping only moves the Fermi level in the static crystal's bands, which is crude at 10²¹ per cm³. Phonon drag and polarons are left out, and whether the crystal can be so doped or so heated isn't calculated.", "The remaining notes are on the crystal's structure and ground state.", "The gap in r²SCAN+rVV10 is typically 20 to 30% too narrow, by our tests."], "caution": "Some of these results are doubtful; see the notes after them.", "values": {"net_doping_per_cm3": [1e+18, 1e+19, 1e+20, 1e+21], "seebeck_coefficient_microvolt_per_K": {"300 K": [690, 492, 292, 84], "600 K": [747, 548, 350, 156], "900 K": [796, 598, 400, 208]}, "seebeck_coefficient_with_scattering_by_density_of_states_microvolt_per_K": {"300 K": [698, 499, 298, 71], "600 K": [730, 532, 333, 130], "900 K": [781, 582, 384, 193]}, "seebeck_coefficient_by_axis_microvolt_per_K": {"best conducting": {"300 K": [688, 490, 290, 78], "600 K": [739, 540, 342, 146], "900 K": [789, 590, 392, 201]}, "second": {"300 K": [746, 548, 355, 221], "600 K": [845, 647, 448, 246], "900 K": [849, 650, 451, 246]}, "third": {"300 K": [null, null, null, null], "600 K": [null, null, null, null], "900 K": [911, 712, 513, 309]}}, "conductivity_over_relaxation_time_1e18_per_ohm_m_s": {"300 K": [0.006, 0.06, 0.59, 4.7], "600 K": [0.0041, 0.041, 0.4, 3.4], "900 K": [0.0031, 0.031, 0.31, 2.8]}, "conductivity_over_relaxation_time_by_axis_1e18_per_ohm_m_s": {"best conducting": {"300 K": [0.017, 0.17, 1.7, 14], "600 K": [0.011, 0.11, 1.1, 9.2], "900 K": [0.0083, 0.083, 0.82, 7.2]}, "second": {"300 K": [0.00049, 0.0049, 0.048, 0.52], "600 K": [0.00072, 0.0072, 0.073, 0.82], "900 K": [0.00079, 0.0079, 0.079, 0.82]}, "third": {"300 K": [null, null, null, null], "600 K": [null, null, null, null], "900 K": [0.00018, 0.0018, 0.018, 0.2]}}, "fermi_level_below_the_valence_band_top_eV": {"300 K": [-0.17, -0.11, -0.05, 0.04], "600 K": [-0.37, -0.25, -0.13, 0.0], "900 K": [-0.6, -0.42, -0.24, -0.04]}, "conductivity_mass_in_electron_masses": {"300 K": [4.7, 4.7, 4.8, 5.9], "600 K": [6.9, 6.9, 7.1, 8.3], "900 K": [9.1, 9.1, 9.2, 10]}, "seebeck_mass_in_electron_masses": {"300 K": [4.6, 4.6, 4.4, 2.9], "600 K": [3.6, 3.6, 3.5, 3.2], "900 K": [3.5, 3.5, 3.5, 3.4]}, "highest_power_factor_over_relaxation_time_1e10_W_per_m_K2_s": {"300 K": 6.4, "600 K": 8.6, "900 K": 12}, "doping_at_that_power_factor_per_cm3": {"300 K": 3e+20, "600 K": 7e+20, "900 K": 1e+21}, "seebeck_coefficient_at_that_power_factor_microvolt_per_K": {"300 K": 192, "600 K": 187, "900 K": 208}, "gap_of_these_bands_eV": 6.61}, "structure": {"cell": {"a": 15.56, "b": 5.747, "c": 8.988, "beta": 100.54}, "sites": [["Ca", "2a", 0, 0.0054, 0], ["H", "4c", 0.0144, 0.8849, 0.3705], ["H", "4c", 0.0817, 0.5431, 0.0877], ["H", "4c", 0.12, 0.743, 0.8236], ["H", "4c", 0.1151, 0.5696, 0.3626], ["H", "4c", 0.1289, 0.1958, 0.2562], ["H", "4c", 0.1209, 0.9739, 0.4608], ["H", "4c", 0.1163, 0.0625, 0.6648], ["H", "4c", 0.1882, 0.4134, 0.6168], ["H", "4c", 0.2116, 0.9058, 0.1873], ["H", "4c", 0.2242, 0.5286, 0.0865], ["H", "4c", 0.2491, 0.3587, 0.389], ["C", "4c", 0.0801, 0.9279, 0.3529], ["C", "4c", 0.118, 0.7177, 0.2863], ["C", "4c", 0.1201, 0.3129, 0.8392], ["C", "4c", 0.1472, 0.0753, 0.7844], ["C", "4c", 0.2122, 0.7623, 0.2681], ["C", "4c", 0.2467, 0.051, 0.7941], ["O", "4c", 0.064, 0.6771, 0.1435], ["O", "4c", 0.0716, 0.1215, 0.252], ["O", "4c", 0.0956, 0.3185, 0.9651], ["O", "4c", 0.1156, 0.9, 0.8698], ["O", "4c", 0.1248, 0.4842, 0.7541], ["O", "4c", 0.2354, 0.3399, 0.2788], ["O", "4c", 0.2382, 0.3301, 0.5885]], "relaxed_in": "r²SCAN+rVV10", "starting_structure": "a measured one from the Crystallography Open Database"}, "ground_state": {"method": "r²SCAN+rVV10", "program": "dft", "energy_above_hull_meV_per_atom": 182, "magnetic_order": "none"}, "notes_on_the_results": {"notes": ["The bands are r²SCAN's, corrected by a fit to HSE06's own levels at 36 k-points. Near the edges the fit misses a point that is left out of it by about 1 meV, on average.", "The bands have a gap of 6.61 eV, against a gap of 5.34 eV in r²SCAN with spin–orbit coupling.", "Within 0.3 eV of their top, the valence bands have maxima at the zone-boundary point k = (0.5, 0.5, −0.5) (one valley), at a point near k = (0.01, 0.54, −0.4) (2 valleys, in one spin–orbit branch, 0.11 eV lower), at a point near k = (0, 0.53, 0.5) (2 valleys, in one spin–orbit branch, 0.11 eV lower), at the zone-boundary point k = (0.5, 0.5, −0.5) (2 valleys, 0.23 eV lower) and further off at other points. Here k is in the reciprocal axes of the conventional cell. Valleys with a barrier of under 15 meV between them count as one. Where the coupling parts the spins, a valley that is named for a point may lie beside it. Where two bands cross, the interpolation can make the crossing look like a valley.", "The sums count the calculated bands' states within 1.2 eV of the band edges, with BoltzTraP2's limit on the Fermi function's argument (fd._FD_XMAX) set to 60. For the second set, our script finds the mean squared velocity at each energy in bins of 0.005 meV, on up to eight randomly shifted k-meshes.", "BoltzTraP2 interpolated the bands from 274 k-points that symmetry leaves distinct, and misses further points near the edges by about 1 meV. The crystal's lattice planes lie up to 8.8 Å apart, so each k-point near a band edge was put on a line of 12 across the zone, at right angles to those planes. As a check, the sums were repeated with lines of half as many, and with a Fourier series that is smoother from one line to the next, each time with other random shifts. That changes the given tables of Seebeck coefficients and conductivities by 2% or less, with a coefficient's size taken as at least 86 μV/K and at most 500. The values along an axis are null wherever it conducts under 2% as well as the best, since the fit's errors of a few meV can exceed the bands' own dispersion along it.", "The values without an axis are for grains of all orientations side by side. In so low a symmetry the axes are the conductivity's principal ones, which are found anew at each doping and temperature. It can conduct under 5% as well along the second and along the third as it does at best, so the coefficient there is of little use.", "The highest power factor is sought among the dopings of 10¹⁷ to 10²¹ per cm³ that give the coefficient the carriers' own sign, and leave the Fermi level within 0.5 eV of the gap. At 900 K it is still rising at one of those limits.", "The remaining notes are on the crystal's structure and ground state.", "Its volume ends 6% smaller than in the measured structure from which it began. The calculation leaves out thermal and zero-point expansion."]}, "run_times": {"this_property": ["r²SCAN single point, 2 runs (49 atoms): 11 s (30 k-points) and 19 s (120 k-points) on 16 vCPUs (AMD EPYC).", "r²SCAN single point with band energies, 2 runs (49 atoms, 30 k-points): 20 s (bands at 55 k-points) and 30 s (bands at 79 k-points) on 16 vCPUs (AMD EPYC).", "r²SCAN+SOC single point with band energies, 4 runs (49 atoms, 30 k-points): from 38 s (bands at 6 k-points) to 3.5 min (bands at 83 k-points) on 16 vCPUs (Intel Xeon), summing to 6.5 min.", "Gaussian-process model of a hybrid's correction to the bands, 3 runs: 1 to 2 s each on 4 vCPUs (Intel Xeon), summing to 5 s.", "HSE06+SOC single point with band energies, 3 runs (49 atoms, 12 k-points, light settings): from 4.2 min (bands at 9 k-points) to 4.7 min (bands at 12 k-points) on 32 vCPUs (Intel Xeon), summing to 13 min.", "r²SCAN+SOC single point with band energies, 3 runs (49 atoms, 30 k-points): from 2.8 min (bands at 62 k-points) to 3.8 min (bands at 63 k-points) on 16 vCPUs (Intel Xeon), summing to 9.5 min.", "BoltzTraP2, band interpolation and Boltzmann transport, 3 runs (49 atoms, 28 bands): from 29 s (274 irreducible k-points) to 38 s (142 irreducible k-points) on 4 vCPUs (AMD EPYC), summing to 1.7 min.", "BoltzTraP2, band interpolation and search for valleys (49 atoms, 28 bands, 93 irreducible k-points): 3 s on 4 vCPUs (AMD EPYC).", "Together these used 12 vCPU-hours."]}}